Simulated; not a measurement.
{"formula": "Cu2CdGeTeSe3", "space_group": "Cm", "property": "point defect", "of": {"defect": "In on Cd's site"}, "method": {"name": "DD-RSH-CAM supercell at one k-point, with the atoms held where r²SCAN+rVV10 left them after a search in PBEsol, and corrected for its size", "program": "VASP 6.6.1, with our DFT code for the band gap and the permittivities, and pydefect 0.10.1 for the correction", "known_error": "Seventeen donors' levels were 0.19 eV from measured ones on average, but the six deeper than 0.1 eV were 0.4 off and the worst 1.7."}, "notes": ["Those differ slightly, which adds to the error of any difference between the runs, and can by itself fail a check.", "A shallow level's depth isn't the hybrid's own, since the model takes its mass and permittivity from the study in r²SCAN.", "The remaining notes are on the crystal's structure and ground state.", "The ground state's two gaps alone don't show whether spin–orbit coupling has inverted the bands.", "r²SCAN+rVV10 puts Cu's and Ag's filled d levels too high, so such a compound's gap is typically 0.6 to 1.1 eV too narrow, and can close."], "caution": "Some of these results are doubtful; see the notes after them.", "values": {"host_band_gap_eV": 1.06, "stable_charges": [1, 0], "further_charges_may_be_stable": true, "transition_levels": [{"charges": "+1/0", "above_valence_band_eV": 1.06, "below_conduction_band_eV": 0.0, "kind": "shallow donor"}]}, "structure": {"cell": {"a": 8.29, "b": 8.259, "c": 6.937, "beta": 125.91}, "sites": [["Cu", "4b", 0, 0.2365, 0], ["Cd", "2a", 0.4921, 0, 0.4749], ["Ge", "2a", 0.978, 0, 0.4824], ["Te", "2a", 0.3632, 0, 0.7678], ["Se", "2a", 0.8868, 0, 0.7536], ["Se", "4b", 0.3545, 0.2704, 0.2157]], "relaxed_in": "r²SCAN+rVV10", "starting_structure": "a calculated one from the Open Quantum Materials Database"}, "ground_state": {"method": "r²SCAN+rVV10", "program": "our DFT code", "energy_above_hull_meV_per_atom": 17, "magnetic_order": "none"}, "notes_on_the_results": {"notes": ["Charges from +1 to −1 were calculated, in a supercell of 48 atoms whose images lie 10.8 Å apart. There, at one mean-value k-point, away from Γ, VASP relaxed ten defect structures with PBEsol, and then, with r²SCAN+rVV10, the best at each charge that the defect held. A relaxation stops, often at its first step in the second functional, once it is predicted to gain under 4 meV more in the first or 8 meV in the second, and that gain is counted. One that runs out of steps may have up to 50 meV left. The size correction (after Kumagai and Oba) uses a static permittivity of 12.7 to 13.5 by axis, from our DFT code's perturbation theory with r²SCAN. That functional gives this crystal a direct gap of only 0.16 eV, so the permittivity is a rough one, from a coarse k-mesh that avoids the points of high symmetry.", "VASP then ran DD-RSH-CAM on two of the defect's structures and on the perfect cell, with the atoms held. Those are the states that were stable in r²SCAN or might become so, and the hybrid hasn't tested any other charge. The valence-band top is the perfect cell's highest level, moved by r²SCAN's step from its k-point to the true top, and the gap of 1.1 eV is DD-RSH-CAM's by our DFT code. These values leave out spin–orbit coupling, which narrows the ground state's gap by 0.07 eV. DD-RSH-CAM's share of exact exchange falls from 100% at short range to 8% at long range, which is the inverse of the crystal's electronic permittivity, and is half way between at 0.4 Å. In our tests DD-RSH-CAM gives Cu₂O its measured gap, but makes those of CuCl, CuBr and CuI 0.5 to 0.8 eV too wide.", "As the Fermi level rises through the gap, the defect's charge goes from +1 to 0. (+1/0) is shallow: no deeper state of its electron was found, and a hydrogen-like model with a calculated band mass of 0.084 free-electron masses binds it by under 0.01 eV. No negative state was found to be stable in the gap.", "Counting from the valence-band top, the study from r²SCAN+rVV10's energies, in HSE06's gap of 0.8 eV, has (+1/0) shallow, under 0.01 eV from the conduction-band bottom by a hydrogen-like model.", "At a charge of +1, it has 3 Se at 2.63 Å and 1 Te at 2.78 Å, where Cd had 3 Se at 2.66 Å and 1 Te at 2.80 Å.", "At a charge of −1 the extra electrons spread widely from each of the search's usual starting structures that settled in PBEsol, whose conduction band lies too low. So four distorted starting structures were relaxed again at a k-point where that band lies 0.23 eV higher. The lowest structure that kept those electrons localised wasn't the best at that charge back at the usual k-point. A DX centre isn't ruled out.", "With so narrow a gap in r²SCAN the bands are far from parabolic, so the band mass is rough, and so is a shallow level's depth. Only the nearest neighbours are listed, so longer bonds may be left out."]}, "run_times": {"this_property": ["Our DFT code, r²SCAN DFPT permittivity and Born charges with their ground state (8 atoms, 200 k-points, 847-point k-mesh for the density and further k-points of its own for the field's response): 3.9 min on 16 vCPUs (AMD EPYC).", "Our DFT code, RPA@r²SCAN dielectric matrix at one q-point with its ground state (8 atoms, 4 k-points, 802 empty bands, 150 eV screening cutoff): 40 s on 16 vCPUs (AMD EPYC).", "Our DFT code, DD-RSH-CAM single point (8 atoms, 75 k-points): 2.6 min on 16 vCPUs (AMD EPYC).", "Our DFT code, DD-RSH-CAM's screened stand-in single point with band energies (8 atoms, 75 k-points, bands at 3 k-points): 2.3 min on 16 vCPUs (AMD EPYC).", "Our DFT code, r²SCAN single point, 2 runs (8 atoms): 12 s (60 k-points) and 26 s (200 k-points) on 4 vCPUs (AMD EPYC).", "Our DFT code, r²SCAN single point with band energies (8 atoms, 128 k-points, bands at 172 k-points): 19 s on 16 vCPUs (AMD EPYC).", "Our DFT code, r²SCAN single point with band energies (8 atoms, 128 k-points, bands at 15 k-points): 20 s on 4 vCPUs (AMD EPYC).", "Our DFT code, HSE06 single point with band energies, 2 runs (8 atoms, 75 k-points): 2.6 min (bands at 5 k-points) and 2.8 min (bands at 3 k-points) on 16 vCPUs (AMD EPYC).", "Our DFT code, HSE06 single point (8 atoms, 75 k-points): 73 s on 16 vCPUs (AMD EPYC).", "Our DFT code, r²SCAN single point with band energies (8 atoms, 100 k-points, bands at 4 k-points): 16 s on 4 vCPUs (AMD EPYC).", "Our DFT code, r²SCAN DFPT permittivity and Born charges with their ground state (8 atoms, 45 k-points): 3.2 min on 16 vCPUs (AMD EPYC).", "Our DFT code, r²SCAN DFPT Γ-point phonons with their ground state (8 atoms, 45 k-points): 16 min on 16 vCPUs (AMD EPYC).", "pydefect, finite-size charge corrections, 12 runs: 2 to 3 s each on 4 vCPUs (AMD EPYC), summing to 25 s.", "Its runs, timed or not, include those on the perfect crystal, and the semilocal search for the defect's structures."]}}